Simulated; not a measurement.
{"series": "dissociative adsorption, as the face changes (reaction: PH₂C(CH₃)₃(g) → PHC(CH₃)₃* + H*; crystal: InAs; cover of the other sites: none)", "what_changes": "the face", "about": "These values are gathered from the members' own records, and the series may have further members that aren't given here. A pair of members is compared in the methods that have both. The methods disagree on it if two put it in opposite orders, each by more than any stated margin, and it's otherwise too close to tell if one is within that margin. Signs are counted likewise. A percentage is null where the mean size is within the margin. Agreement between methods doesn't show that they're right.", "quantities": [{"quantity": "the barrier from the lowest earlier minimum on the surface to the saddle, in eV"}, {"quantity": "the largest rise on the whole way from the reactants to the products, any desorption included, in eV"}, {"quantity": "the saddle's energy from the gas, in eV"}, {"quantity": "the adsorption energy, in eV", "methods_and_checks": ["Plane-wave PAW DFT on slabs in the DFT code, with no zero-point terms. A learned potential proposed the structures, r²SCAN+rVV10 converged them, and any other method is a single point on those. This sort of step missed our check against measurements. Against 3 measured activation energies of hydrides' and HCl's sticking on Si(001) and Ge(001), with zero-point terms added and the lowest of our mechanisms for each, r²SCAN+rVV10 was off by 0.33 eV on average (98% of their mean size), and too low in each. On the same structures the error was 0.26 eV (77%) in HSE06-D3(BJ), 0.21 eV (62%) in rev-vdW-DF2, 0.19 eV (57%) in RPBE. An apparent activation energy of sticking is only a rough measure of the saddle's energy from the gas. RPBE has no dispersion term, so can put a state that dispersion binds, as it does a large adsorbed molecule, far too high. The methods' agreement is therefore also counted without it."], "members": [{"member": "(001)-β2(2×4), at the two atoms of one dimer (bare As and bare As)", "note": "Its own record lists a doubt. ", "r²SCAN+rVV10": -1.16, "HSE06-D3(BJ)": -1.37, "rev-vdW-DF2": -0.96, "RPBE": -0.2}, {"member": "(110), at two bonded surface atoms (bare In and bare As)", "r²SCAN+rVV10": -1.1, "HSE06-D3(BJ)": -1.3, "rev-vdW-DF2": -0.91, "RPBE": -0.19, "ωB97M-V": -1.13}, {"member": "(111)B-2×2, at two atoms of one trimer (bare As and bare As)", "note": "Its own record lists a doubt.", "r²SCAN+rVV10": -0.43, "HSE06-D3(BJ)": -0.6, "rev-vdW-DF2": -0.38, "RPBE": 0.23}], "agreement": {"margin": 0.03, "all methods but RPBE": {"on_each_member's_sign": {"agree": 3, "disagree": 0}, "on_each_pair's_order": {"agree": 3, "disagree": 0}}, "all methods": {"on_each_member's_sign": {"agree": 2, "disagree": 1}, "on_each_pair's_order": {"agree": 2, "disagree": 0, "too_close_to_tell": 1}}, "HSE06-D3(BJ) against r²SCAN+rVV10": {"on_each_member's_sign": {"agree": 3, "disagree": 0}, "on_each_pair's_order": {"agree": 3, "disagree": 0}, "mean_difference": -0.193, "mean_absolute_difference_as_percent_of_the_mean_size": 21.6, "mean_absolute_difference_in_changes_between_members_as_percent_of_their_mean_size": 5.5}, "rev-vdW-DF2 against r²SCAN+rVV10": {"on_each_member's_sign": {"agree": 3, "disagree": 0}, "on_each_pair's_order": {"agree": 3, "disagree": 0}, "mean_difference": 0.147, "mean_absolute_difference_as_percent_of_the_mean_size": 16.4, "mean_absolute_difference_in_changes_between_members_as_percent_of_their_mean_size": 20.5}, "RPBE against r²SCAN+rVV10": {"on_each_member's_sign": {"agree": 2, "disagree": 1}, "on_each_pair's_order": {"agree": 2, "disagree": 0, "too_close_to_tell": 1}, "mean_difference": 0.843, "mean_absolute_difference_as_percent_of_the_mean_size": 94.1, "mean_absolute_difference_in_changes_between_members_as_percent_of_their_mean_size": 41.1}}}, {"quantity": "the reaction energy, in eV", "methods_and_checks": ["Plane-wave PAW DFT on slabs in the DFT code, with no zero-point terms. A learned potential proposed the structures, r²SCAN+rVV10 converged them, and any other method is a single point on those. This sort of step missed our check against measurements. Against 3 measured activation energies of hydrides' and HCl's sticking on Si(001) and Ge(001), with zero-point terms added and the lowest of our mechanisms for each, r²SCAN+rVV10 was off by 0.33 eV on average (98% of their mean size), and too low in each. On the same structures the error was 0.26 eV (77%) in HSE06-D3(BJ), 0.21 eV (62%) in rev-vdW-DF2, 0.19 eV (57%) in RPBE. An apparent activation energy of sticking is only a rough measure of the saddle's energy from the gas. RPBE has no dispersion term, so can put a state that dispersion binds, as it does a large adsorbed molecule, far too high. The methods' agreement is therefore also counted without it."], "members": [{"member": "(001)-β2(2×4), at the two atoms of one dimer (bare As and bare As)", "note": "Its own record lists a doubt. ", "r²SCAN+rVV10": -0.78, "HSE06-D3(BJ)": -1.01, "rev-vdW-DF2": -0.59, "RPBE": 0.25}, {"member": "(110), at two bonded surface atoms (bare In and bare As)", "r²SCAN+rVV10": -0.54, "HSE06-D3(BJ)": -0.75, "rev-vdW-DF2": -0.41, "RPBE": 0.3, "ωB97M-V": -0.61}, {"member": "(111)B-2×2, at two atoms of one trimer (bare As and bare As)", "note": "Its own record lists a doubt.", "r²SCAN+rVV10": -0.4, "HSE06-D3(BJ)": -0.66, "rev-vdW-DF2": -0.3, "RPBE": 0.58}], "agreement": {"margin": 0.03, "all methods but RPBE": {"on_each_member's_sign": {"agree": 3, "disagree": 0}, "on_each_pair's_order": {"agree": 3, "disagree": 0}}, "all methods": {"on_each_member's_sign": {"agree": 0, "disagree": 3}, "on_each_pair's_order": {"agree": 3, "disagree": 0}}, "HSE06-D3(BJ) against r²SCAN+rVV10": {"on_each_member's_sign": {"agree": 3, "disagree": 0}, "on_each_pair's_order": {"agree": 3, "disagree": 0}, "mean_difference": -0.233, "mean_absolute_difference_as_percent_of_the_mean_size": 40.7, "mean_absolute_difference_in_changes_between_members_as_percent_of_their_mean_size": 13.2}, "rev-vdW-DF2 against r²SCAN+rVV10": {"on_each_member's_sign": {"agree": 3, "disagree": 0}, "on_each_pair's_order": {"agree": 3, "disagree": 0}, "mean_difference": 0.14, "mean_absolute_difference_as_percent_of_the_mean_size": 24.4, "mean_absolute_difference_in_changes_between_members_as_percent_of_their_mean_size": 23.7}, "RPBE against r²SCAN+rVV10": {"on_each_member's_sign": {"agree": 0, "disagree": 3}, "on_each_pair's_order": {"agree": 3, "disagree": 0}, "mean_difference": 0.95, "mean_absolute_difference_as_percent_of_the_mean_size": 165.7, "mean_absolute_difference_in_changes_between_members_as_percent_of_their_mean_size": 50.0}}}]}